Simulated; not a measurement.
{"series": "Wet etching by NH₂OH, by its O, with 3 further water molecules: Si(NH₂)₃ bound to SiH₃ through a bridge", "what_changes": "the bridge", "about": "These values are gathered from the members' own records, and the series may have further members that aren't given here. A pair of members is compared in the methods that have both. The methods disagree on it if two put it in opposite orders, each by more than any stated margin, and it's otherwise too close to tell if one is within that margin. Signs are counted likewise. A percentage is null where the mean size is within the margin. Agreement between methods doesn't show that they're right.", "quantities": [{"quantity": "the free-energy barrier at 25 °C, in kJ/mol, as the largest rise from the separate reactants, their complex or an intermediate", "methods_and_checks": ["Each cluster is a free molecule, whose name gives the bond that breaks after a dash, or as atoms 1 and 2 of its SMILES, and one step's rate isn't a film's etch rate. The functionals' values are def2-TZVPD single points by PySCF 2.15.1, in SMD water unless another continuum is named, on B3LYP-D4's structures, which a learned potential proposed, and with B3LYP-D4's vibrations. Any CCSD(T) is Psi4 1.11's DLPNO, with MP2's correction to the basis limit and ωB97M-V's solvation. The separate reactants are the cluster alone, and the etchant with its waters, each at 1 mol/L but for water, which is pure. Every method's barrier is along the path whose top is the lowest found by ωB97M-V, though it may start from a minimum beside that path, and every method's highest free energy is on that same path, which needn't be the lowest by the other methods. These calculations missed their check against measurements. ωB97M-V's barriers are 13 kJ/mol (17%) off on average for molecules in water, and order 49 of 53 clearly different pairs rightly, but its differences are about as far off as the measured ones are large. Against films' etch rates it's 27 kJ/mol (30%) off for Si, Ge and their compounds, and 44 (54%) too low for metals' oxides. It orders only 24 of 35 clear pairs of films rightly, and wrongly makes nitride faster than silica in dilute HF, and Ge slower than Si in H₂O₂."], "members": [{"member": "Si(NH₂)₃–NHSiH₃", "note": "Associative.", "ωB97M-V": 71.0, "PBE0-D3(BJ)": 63.6, "r²SCAN-D4": 57.5, "LC-ωPBE-D3(BJ)": 66.6, "ωB97M-V in C-PCM": 88.1}, {"member": "Si(NH₂)₃–N(SiH₃)₂", "note": "Associative. Its record lists a doubt.", "ωB97M-V": 71.5, "PBE0-D3(BJ)": 66.4, "r²SCAN-D4": 60.5, "LC-ωPBE-D3(BJ)": 73.9, "ωB97M-V in C-PCM": 85.5}], "agreement": {"margin": 4.0, "all methods": {"on_each_member's_sign": {"agree": 2, "disagree": 0}, "on_each_pair's_order": {"agree": 0, "disagree": 0, "too_close_to_tell": 1}}, "PBE0-D3(BJ) against ωB97M-V": {"on_each_member's_sign": {"agree": 2, "disagree": 0}, "on_each_pair's_order": {"agree": 0, "disagree": 0, "too_close_to_tell": 1}, "mean_difference": -6.25, "mean_absolute_difference_as_percent_of_the_mean_size": 8.8, "mean_absolute_difference_in_changes_between_members_as_percent_of_their_mean_size": null}, "r²SCAN-D4 against ωB97M-V": {"on_each_member's_sign": {"agree": 2, "disagree": 0}, "on_each_pair's_order": {"agree": 0, "disagree": 0, "too_close_to_tell": 1}, "mean_difference": -12.2, "mean_absolute_difference_as_percent_of_the_mean_size": 17.2, "mean_absolute_difference_in_changes_between_members_as_percent_of_their_mean_size": null}, "LC-ωPBE-D3(BJ) against ωB97M-V": {"on_each_member's_sign": {"agree": 2, "disagree": 0}, "on_each_pair's_order": {"agree": 0, "disagree": 0, "too_close_to_tell": 1}, "mean_difference": -1.0, "mean_absolute_difference_as_percent_of_the_mean_size": 4.8, "mean_absolute_difference_in_changes_between_members_as_percent_of_their_mean_size": null}, "ωB97M-V in C-PCM against ωB97M-V": {"on_each_member's_sign": {"agree": 2, "disagree": 0}, "on_each_pair's_order": {"agree": 0, "disagree": 0, "too_close_to_tell": 1}, "mean_difference": 15.5, "mean_absolute_difference_as_percent_of_the_mean_size": 21.8, "mean_absolute_difference_in_changes_between_members_as_percent_of_their_mean_size": null}}}, {"quantity": "the path's highest free energy above the separate reactants at 25 °C, in kJ/mol", "methods_and_checks": ["Each cluster is a free molecule, whose name gives the bond that breaks after a dash, or as atoms 1 and 2 of its SMILES, and one step's rate isn't a film's etch rate. The functionals' values are def2-TZVPD single points by PySCF 2.15.1, in SMD water unless another continuum is named, on B3LYP-D4's structures, which a learned potential proposed, and with B3LYP-D4's vibrations. Any CCSD(T) is Psi4 1.11's DLPNO, with MP2's correction to the basis limit and ωB97M-V's solvation. The separate reactants are the cluster alone, and the etchant with its waters, each at 1 mol/L but for water, which is pure. Every method's barrier is along the path whose top is the lowest found by ωB97M-V, though it may start from a minimum beside that path, and every method's highest free energy is on that same path, which needn't be the lowest by the other methods. These calculations missed their check against measurements. ωB97M-V's barriers are 13 kJ/mol (17%) off on average for molecules in water, and order 49 of 53 clearly different pairs rightly, but its differences are about as far off as the measured ones are large. Against films' etch rates it's 27 kJ/mol (30%) off for Si, Ge and their compounds, and 44 (54%) too low for metals' oxides. It orders only 24 of 35 clear pairs of films rightly, and wrongly makes nitride faster than silica in dilute HF, and Ge slower than Si in H₂O₂."], "members": [{"member": "Si(NH₂)₃–NHSiH₃", "ωB97M-V": 71.0, "PBE0-D3(BJ)": 63.6, "r²SCAN-D4": 57.5, "LC-ωPBE-D3(BJ)": 66.6, "ωB97M-V in C-PCM": 88.1}, {"member": "Si(NH₂)₃–N(SiH₃)₂", "ωB97M-V": 71.5, "PBE0-D3(BJ)": 66.4, "r²SCAN-D4": 59.2, "LC-ωPBE-D3(BJ)": 68.6, "ωB97M-V in C-PCM": 85.5}], "agreement": {"margin": 4.0, "all methods": {"on_each_member's_sign": {"agree": 2, "disagree": 0}, "on_each_pair's_order": {"agree": 0, "disagree": 0, "too_close_to_tell": 1}}, "PBE0-D3(BJ) against ωB97M-V": {"on_each_member's_sign": {"agree": 2, "disagree": 0}, "on_each_pair's_order": {"agree": 0, "disagree": 0, "too_close_to_tell": 1}, "mean_difference": -6.25, "mean_absolute_difference_as_percent_of_the_mean_size": 8.8, "mean_absolute_difference_in_changes_between_members_as_percent_of_their_mean_size": null}, "r²SCAN-D4 against ωB97M-V": {"on_each_member's_sign": {"agree": 2, "disagree": 0}, "on_each_pair's_order": {"agree": 0, "disagree": 0, "too_close_to_tell": 1}, "mean_difference": -12.9, "mean_absolute_difference_as_percent_of_the_mean_size": 18.1, "mean_absolute_difference_in_changes_between_members_as_percent_of_their_mean_size": null}, "LC-ωPBE-D3(BJ) against ωB97M-V": {"on_each_member's_sign": {"agree": 2, "disagree": 0}, "on_each_pair's_order": {"agree": 0, "disagree": 0, "too_close_to_tell": 1}, "mean_difference": -3.65, "mean_absolute_difference_as_percent_of_the_mean_size": 5.1, "mean_absolute_difference_in_changes_between_members_as_percent_of_their_mean_size": null}, "ωB97M-V in C-PCM against ωB97M-V": {"on_each_member's_sign": {"agree": 2, "disagree": 0}, "on_each_pair's_order": {"agree": 0, "disagree": 0, "too_close_to_tell": 1}, "mean_difference": 15.5, "mean_absolute_difference_as_percent_of_the_mean_size": 21.8, "mean_absolute_difference_in_changes_between_members_as_percent_of_their_mean_size": null}}}, {"quantity": "the free energy of the whole reaction with the neutral reagent, between separate molecules with no explicit water at 25 °C, in kJ/mol", "methods_and_checks": ["Each cluster is a free molecule, whose name gives the bond that breaks after a dash, or as atoms 1 and 2 of its SMILES, and one step's rate isn't a film's etch rate. The functionals' values are def2-TZVPD single points by PySCF 2.15.1, in SMD water unless another continuum is named, on B3LYP-D4's structures, which a learned potential proposed, and with B3LYP-D4's vibrations. Any CCSD(T) is Psi4 1.11's DLPNO, with MP2's correction to the basis limit and ωB97M-V's solvation. The separate reactants are the cluster alone, and the etchant with its waters, each at 1 mol/L but for water, which is pure.", "Against eight measured equilibria, ωB97M-V's net reactions are 28 kJ/mol (109%) too favourable for the four in which HF replaces a borate's OH, and 6 (47%) off on average for the rest."], "members": [{"member": "Si(NH₂)₃–NHSiH₃", "ωB97M-V": -27.7, "PBE0-D3(BJ)": -22.9, "r²SCAN-D4": -29.2, "LC-ωPBE-D3(BJ)": -22.6, "CCSD(T)": -26.0, "ωB97M-V in C-PCM": -28.1}, {"member": "Si(NH₂)₃–N(SiH₃)₂", "ωB97M-V": -27.6, "PBE0-D3(BJ)": -22.2, "r²SCAN-D4": -30.2, "LC-ωPBE-D3(BJ)": -20.0, "CCSD(T)": -27.6, "ωB97M-V in C-PCM": -28.0}], "agreement": {"margin": 4.0, "all methods": {"on_each_member's_sign": {"agree": 2, "disagree": 0}, "on_each_pair's_order": {"agree": 0, "disagree": 0, "too_close_to_tell": 1}}, "PBE0-D3(BJ) against ωB97M-V": {"on_each_member's_sign": {"agree": 2, "disagree": 0}, "on_each_pair's_order": {"agree": 0, "disagree": 0, "too_close_to_tell": 1}, "mean_difference": 5.1, "mean_absolute_difference_as_percent_of_the_mean_size": 18.4, "mean_absolute_difference_in_changes_between_members_as_percent_of_their_mean_size": null}, "r²SCAN-D4 against ωB97M-V": {"on_each_member's_sign": {"agree": 2, "disagree": 0}, "on_each_pair's_order": {"agree": 0, "disagree": 0, "too_close_to_tell": 1}, "mean_difference": -2.05, "mean_absolute_difference_as_percent_of_the_mean_size": 7.4, "mean_absolute_difference_in_changes_between_members_as_percent_of_their_mean_size": null}, "LC-ωPBE-D3(BJ) against ωB97M-V": {"on_each_member's_sign": {"agree": 2, "disagree": 0}, "on_each_pair's_order": {"agree": 0, "disagree": 0, "too_close_to_tell": 1}, "mean_difference": 6.35, "mean_absolute_difference_as_percent_of_the_mean_size": 23.0, "mean_absolute_difference_in_changes_between_members_as_percent_of_their_mean_size": null}, "CCSD(T) against ωB97M-V": {"on_each_member's_sign": {"agree": 2, "disagree": 0}, "on_each_pair's_order": {"agree": 0, "disagree": 0, "too_close_to_tell": 1}, "mean_difference": 0.85, "mean_absolute_difference_as_percent_of_the_mean_size": 3.1, "mean_absolute_difference_in_changes_between_members_as_percent_of_their_mean_size": null}, "ωB97M-V in C-PCM against ωB97M-V": {"on_each_member's_sign": {"agree": 2, "disagree": 0}, "on_each_pair's_order": {"agree": 0, "disagree": 0, "too_close_to_tell": 1}, "mean_difference": -0.4, "mean_absolute_difference_as_percent_of_the_mean_size": 1.4, "mean_absolute_difference_in_changes_between_members_as_percent_of_their_mean_size": null}}}]}